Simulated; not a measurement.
{"formula": "BeGeAsP", "space_group": "Cc", "property": "electronic permittivity and Born charges", "method": {"name": "HSE06 perturbation theory, with the ions held, on the structure from r²SCAN", "program": "dft", "known_error": "In our tests of HSE06 on 19 crystals without moments, the electronic permittivity was typically 2% from the measured one, and at worst 35% too low."}, "notes": ["Those differ slightly, which adds to the error of any difference between the runs, and can by itself fail a check.", "The indices and the reflectance, at normal incidence, hold well below the gap and above the vibrations, and the polarisability is by Clausius and Mossotti's relation. A single permittivity is a mean over directions, and the single index and the reflectance follow from the mean electronic permittivity. The principal indices are listed lowest first, and the birefringence is their spread.", "Tensors have x along a and y in the plane of a and b, and a Born tensor is that of the atom at its site's listed position, with a row for each direction of the field.", "The structure's stability wasn't tested in HSE06."], "caution": "Some of these results are doubtful; see the notes after them.", "values": {"electronic_permittivity": 9.85, "refractive_index": 3.14, "principal_refractive_indices": [3.11, 3.141, 3.164], "birefringence": 0.054, "reflectance_below_the_gap": 0.267, "electronic_polarisability_Å3_per_formula_unit": 13.2, "electronic_permittivity_tensor": [[9.86, 0, -0.17], [0, 9.86, 0], [-0.17, 0, 9.82]], "born_charges_e": [{"site": "Be", "mean": 0.97, "tensor": [[0.96, -0.28, 0], [0.27, 0.96, -0.03], [0, -0.03, 0.99]]}, {"site": "Ge", "mean": 1.85, "tensor": [[1.8, -0.37, -0.01], [0.36, 1.8, 0.04], [0.06, 0.02, 1.94]]}, {"site": "As", "mean": -1.21, "tensor": [[-1.21, 0.09, 0.16], [0.16, -1.2, -0.28], [0.26, -0.41, -1.23]]}, {"site": "P", "mean": -1.61, "tensor": [[-1.55, -0.13, -0.15], [-0.07, -1.57, -0.05], [-0.32, -0.18, -1.7]]}]}, "structure": {"cell": {"a": 7.485, "b": 7.485, "c": 6.491, "beta": 125.17}, "sites": [["Be", "4a", 0, 0.1336, 0], ["Ge", "4a", 0.0134, 0.3802, 0.5], ["As", "4a", 0.1179, 0.1106, 0.7502], ["P", "4a", 0.1448, 0.3625, 0.2499]], "relaxed_in": "r²SCAN", "starting_structure": "a calculated one from the Open Quantum Materials Database"}, "ground_state": {"method": "r²SCAN", "program": "dft", "energy_above_hull_meV_per_atom": 3, "magnetic_order": "none"}, "notes_on_the_results": {"notes": ["The field's k-mesh was a little too coarse. So HSE06's response is corrected by two thirds of the change that r²SCAN shows from that mesh to a converged one, since HSE06's electronic permittivity changed by about that share in our tests. Uncorrected, the mean electronic permittivity is 9.78.", "Where the gap without exact exchange is narrow or closed, as it is here, HSE06's electronic permittivity can be far off.", "The remaining notes are on the crystal's structure and ground state.", "At its size, the gap in r²SCAN is typically 20 to 40% too narrow, by our tests, and can be under half the real one."]}, "run_times": {"this_property": ["HSE06 single point (8 atoms, 60 k-points): 21 s on 16 vCPUs (AMD EPYC).", "HSE06 DFPT permittivity and Born charges with their ground state (8 atoms, 60 k-points): 11 min on 16 vCPUs (AMD EPYC).", "HSE06 DFPT permittivity and Born charges with their ground state (8 atoms, 245 k-points): 27 min on 32 vCPUs (AMD EPYC).", "r²SCAN DFPT permittivity and Born charges with their ground state, 2 runs (8 atoms): 45 s (60 k-points) and 2.3 min (245 k-points) on 16 vCPUs (AMD EPYC).", "r²SCAN DFPT permittivity and Born charges with their ground state (8 atoms, 147 k-points, 686-point k-mesh for the density and further k-points of its own for the field's response): 2.1 min on 4 vCPUs (AMD EPYC 9R45).", "Together these used 19 vCPU-hours."]}}